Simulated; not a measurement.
{"formula": "FeSe", "space_group": "P4/nmm", "property": "relaxed structure and ground state", "method": {"name": "r²SCAN", "program": "dft", "in_general": "The crystal is relaxed with density functional theory in a plane-wave PAW code, using r²SCAN, a meta-GGA functional, with spin. DFT starts from a learned potential's guess (PET-MAD or PET-OMat) where that lies near the starting structure, and from the starting structure too where the guess goes far. A few collinear magnetic orders are tried wherever a moment survives, and the relaxation keeps the starting symmetry unless such an order lowers it. All this is at 0 K, for perfectly ordered crystals, without zero-point energy, spin–orbit coupling, a Hubbard U or long-range dispersion forces."}, "values": {"volume_Å3_per_atom": 22.31, "density_g_per_cm3": 5.02, "formation_energy_eV_per_atom": -0.411, "cohesive_energy_eV_per_atom": 4.01, "band_gap_eV": 0.71, "least_direct_gap_eV": 0.73, "magnetic_order": "antiferromagnetic", "net_spin_moment_μB_per_formula_unit": 0.0, "largest_atomic_spin_moment_μB": 3.07}, "structure": {"origin_choice": 2, "cell": {"a": 3.936, "c": 5.76}, "sites": [["Fe", "2a", 0.75, 0.25, 0], ["Se", "2c", 0.25, 0.25, 0.2481]], "relaxed_in": "r²SCAN", "starting_structure": "a measured one from the Crystallography Open Database", "before_relaxation": {"space_group": "P4/nmm", "origin_choice": 2, "cell": {"a": 3.774, "c": 5.522}, "sites": [["Fe", "2a", 0.75, 0.25, 0], ["Se", "2c", 0.25, 0.25, 0.2653]]}}, "measured": ["Measured at 295 K: a = 3.774 Å and c = 5.522 Å (Greenfield et al., Chemistry of Materials, 2014; COD 4002152). The relaxed volume is 13.5% larger. In the measured cell, the relaxed fractional coordinates put every atom within 0.10 Å of its measured place."], "notes_on_the_results": {"notes": ["Relaxed FeSe: space group P4/nmm, 4 atoms in the primitive cell, 22.31 Å³ per atom, 5.02 g/cm³", "Neighbours: Fe has 4 Se at 2.43 Å and 4 Fe at 2.78 Å [FeSe₄ tetrahedron]. Se has 4 Fe at 2.43 Å.", "The strongest bonds, judged by their lengths, form layers, and the shortest contact between those is Se–Se at 4.02 Å.", "DFT ends in this structure both from the starting structure and from a learned potential's guess.", "Formation energy: −0.411 eV per atom, from ferromagnetic bcc Fe (space group Im-3m) and trigonal Se (space group P3_121).", "Magnetism: antiferromagnetic, with no net moment. Spins are opposed in half of the Fe–Fe pairs at 2.78 Å and in all at 3.94 Å. The spins form alternating (111) layers, 2.5 Å apart. The moments within atomic spheres, whose radii are about 0.4 of each atom's shortest bond and so grow with it, are Fe ±3.07 μB.", "This is the lowest state found from 19 collinear starts. On one structure close to the final one, rougher runs with fewer k-points give the states these energies in meV per Fe, by the share of Fe–Fe pairs that are opposed: this order (half at 2.78 Å and all at 5.80 Å), −356; half at 2.78 Å and none at 5.80 Å, −355; all at 2.78 Å and all at 5.80 Å, −153; all at 2.78 Å and none at 5.80 Å, −153; parallel, 0. With each relaxed and with the full k-points, this state lies 336 meV per Fe below parallel spins. The list leaves out further states, from −2.6 up. In the list, the state at 0 is a metal.", "This order strains the crystal by up to 2.6%, which is averaged out in the structure above.", "Band gap (r²SCAN): 0.71 eV, indirect. The least direct gap is 0.73 eV. That is in the zone of the magnetic cell, which is twice as large as the crystal's primitive cell and folds its bands."]}, "run_times": {"this_calculation": ["r²SCAN single point, 37 runs: from 4 s (4 atoms, 384 k-points, spin-polarised, light settings) to 24 s (8 atoms, 200 k-points, spin-polarised, light settings) on 4 vCPUs, summing to 6.3 min.", "r²SCAN single point, 9 runs (spin-polarised, light settings): from 7 s (16 atoms, 100 k-points) to 26 s (16 atoms, 128 k-points) on 16 vCPUs, summing to 2.2 min.", "r²SCAN relaxation, 8 runs (4 atoms): from 8 s (150 k-points, spin-polarised, 4 steps) to 18 s (490 k-points, spin-polarised, 13 steps) on 4 vCPUs (AMD EPYC), summing to 93 s.", "r²SCAN relaxation, 24 runs (spin-polarised): from 4 s (8 atoms, 96 k-points, 2 steps) to 72 s (8 atoms, 600 k-points, 6 steps) on 16 vCPUs, summing to 8.4 min.", "r²SCAN single point (16 atoms, 96 k-points, spin-polarised, light settings): 47 s on 16 vCPUs (Intel Xeon).", "r²SCAN single point with band energies (8 atoms, 240 k-points, bands at 117 k-points, spin-polarised): 9 s on 16 vCPUs (AMD EPYC).", "r²SCAN single point with band energies, 2 runs (8 atoms, 240 k-points, spin-polarised): 16 s (bands at 10 k-points) and 19 s (bands at 26 k-points) on 4 vCPUs (AMD EPYC).", "Together these used 3.6 vCPU-hours."]}}